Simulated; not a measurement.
{"formula": "In3Al13S21", "space_group": "Cm", "property": "refractive index and optical absorption", "method": {"name": "r²SCAN by independent particles, moved to HSE06's gap, without excitons, local fields, phonons or spin–orbit coupling", "program": "dft", "known_error": "In our tests on 54 crystals with direct gaps over 1.2 eV, it missed the refractive index measured below the gap by 3% on average, while Abbe numbers were about a quarter too high, and absorption near the edge was often only half the measured."}, "notes": ["The onsets share the error of HSE06's gap. In our tests on 150 semiconductors to which it gave 1 to 4 eV, HSE06 missed the measured gap by 0.3 eV on average, and was up to about 1 eV too narrow in ionic ones.", "Coordinates of k are in the reciprocal axes of the conventional cell.", "The remaining notes are on the crystal's structure and ground state.", "The gap in r²SCAN is typically 20 to 30% too narrow, by our tests."], "structure": {"cell": {"a": 25.414, "b": 14.998, "c": 9.304, "beta": 103.47}, "sites": [["In", "2a", 0, 0, 0], ["In", "2a", 0.0594, 0, 0.5129], ["In", "2a", 0.2755, 0, 0.5801], ["In", "2a", 0.3516, 0, 0.1586], ["In", "2a", 0.627, 0, 0.3152], ["In", "2a", 0.7593, 0, 0.9954], ["Al", "2a", 0.5812, 0, 0.8566], ["Al", "2a", 0.8884, 0, 0.5281], ["Al", "4b", 0.0116, 0.3713, 0.5149], ["Al", "4b", 0.0236, 0.2504, 0.1981], ["Al", "4b", 0.0851, 0.2662, 0.8666], ["Al", "4b", 0.1429, 0.2535, 0.5306], ["Al", "4b", 0.1546, 0.122, 0.1954], ["Al", "4b", 0.2043, 0.1243, 0.8536], ["Al", "4b", 0.2596, 0.3756, 0.5068], ["Al", "4b", 0.2723, 0.2489, 0.1971], ["Al", "4b", 0.3341, 0.254, 0.8647], ["Al", "4b", 0.389, 0.2656, 0.5297], ["Al", "4b", 0.4, 0.3727, 0.1883], ["Al", "4b", 0.453, 0.1267, 0.8539], ["S", "2a", 0.1133, 0, 0.2514], ["S", "2a", 0.2517, 0, 0.9193], ["S", "2a", 0.5005, 0, 0.9326], ["S", "2a", 0.5568, 0, 0.6022], ["S", "2a", 0.8081, 0, 0.603], ["S", "2a", 0.8665, 0, 0.2726], ["S", "4b", -0.0033, 0.3781, 0.274], ["S", "4b", 0.0055, 0.2525, 0.9404], ["S", "4b", 0.063, 0.2523, 0.6131], ["S", "4b", 0.116, 0.2445, 0.2762], ["S", "4b", 0.1269, 0.1331, 0.9401], ["S", "4b", 0.131, 0.3852, 0.9497], ["S", "4b", 0.18, 0.1229, 0.6085], ["S", "4b", 0.1849, 0.3815, 0.5916], ["S", "4b", 0.2415, 0.3764, 0.2614], ["S", "4b", 0.2437, 0.1213, 0.2714], ["S", "4b", 0.2544, 0.2478, 0.9407], ["S", "4b", 0.3105, 0.2534, 0.6079], ["S", "4b", 0.3659, 0.2479, 0.2782], ["S", "4b", 0.3703, 0.3827, 0.9462], ["S", "4b", 0.3759, 0.1237, 0.9218], ["S", "4b", 0.434, 0.1327, 0.6005], ["S", "4b", 0.4387, 0.3819, 0.6085], ["S", "4b", 0.4904, 0.3787, 0.2557]], "relaxed_in": "r²SCAN", "starting_structure": "a guess, made by putting other elements into another crystal's structure, and relaxing or resizing it with learned potentials"}, "values": {"refractive_index_at_long_wavelengths": 2.22, "electronic_permittivity": 4.93, "refractive_index_at_589_nm": 2.31, "refractive_index_at_589_nm_by_polarisation": {"at 3° from a": 2.31, "along b": 2.32, "nearly perpendicular to the ab plane": 2.32}, "birefringence_at_long_wavelengths": 0.013, "birefringence_at_589_nm": 0.015, "abbe_number": 18, "onset_of_direct_absorption_at_1_per_μm_eV": 3.9, "onset_above_band_gap_eV": 0.14, "onset_of_direct_absorption_at_10_per_μm_eV": 4.19, "direct_absorption_at_589_nm_per_μm": 0, "efficiency_of_an_ideal_solar_cell_0.5_μm_thick_by_direct_absorption_percent": 0.1}, "ground_state": {"method": "r²SCAN", "program": "dft", "energy_above_hull_meV_per_atom": 7, "magnetic_order": "none"}, "notes_on_the_results": {"notes": ["Every transition is moved up by 0.46 eV, which makes the least direct gap 3.78 eV, as in HSE06. The band gap in HSE06 is 3.76 eV, and without phonons nothing is absorbed between the two.", "The transition across r²SCAN's least direct gap, at the zone-boundary point k = (0, 0, 0.5), is weak: its Kane energy 2|p|²/m is 0.02 eV, as a mean over polarisations. The first transition at that point whose mean Kane energy is 1 eV or more lies 0.68 eV higher.", "Some polarisation reaches 1 per μm at 3.84 eV, and at 3.93 eV all of them do, a spread of 0.09 eV. The first polarisation lies at 36° from c and the last along b, 90° apart.", "Up to 11 eV, the mean ε₂, smoothed by 0.1 eV, has a peak of 8.1 at 7.1 eV."]}, "run_times": {"this_property": ["HSE06 single point with band energies (74 atoms, 4 k-points, bands at 5 k-points): 1.9 min on 32 vCPUs (AMD EPYC).", "r²SCAN single point with independent-particle optics (74 atoms, 12 k-points, 520 bands, k·p interpolation between the k-points): 2.9 min on 16 vCPUs (AMD EPYC).", "r²SCAN single point with independent-particle optics (74 atoms, 12 k-points, 1 k-point for the optics, 141 empty bands): 72 s on 16 vCPUs (AMD EPYC).", "Together these used 2.1 vCPU-hours."]}}